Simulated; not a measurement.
{"formula": "La3Rh4In2", "space_group": "C2/m", "property": "plasma frequency and Fermi velocity", "method": {"name": "r²SCAN", "program": "The DFT code and BoltzTraP2 26.3.1", "known_error": "In our tests on 28 metals, its plasma frequencies missed the measured ones by 13% in the median and were mostly too high, most of all in the magnets Fe and FeSn, at 1.7 and 2.6 times the measured."}, "notes": ["BoltzTraP2 interpolated the bands from 2100 irreducible k-points. The sums over the Fermi surface are at 300 K, without spin–orbit coupling. The plasma frequency is Drude's, unscreened. All electrons are taken to have one mean free path λ, which isn't calculated. Correlations that make electrons heavier are left out."], "structure": {"cell": {"a": 10.322, "b": 4.512, "c": 8.826, "beta": 94.78}, "sites": [["La", "2a", 0, 0, 0], ["La", "4i", 0.3731, 0, 0.6178], ["Rh", "4i", 0.0884, 0, 0.6297], ["Rh", "4i", 0.2824, 0, 0.9082], ["In", "4i", 0.3222, 0, 0.2158]], "relaxed_in": "r²SCAN", "starting_structure": "a calculated one from the Open Quantum Materials Database"}, "values": {"plasma_frequency_eV": 3.29, "rms_fermi_velocity_1e5_m_per_s": 3.98, "resistivity_times_mean_free_path_1e-16_ohm_m2": 19.3, "lowest_plasma_frequency_eV": 2.37, "highest_plasma_frequency_eV": 4.09, "resistivity_times_mean_free_path_along_best_axis_1e-16_ohm_m2": 13.4, "resistivity_times_mean_free_path_along_worst_axis_1e-16_ohm_m2": 33.9}, "ground_state": {"method": "r²SCAN", "program": "dft", "energy_above_hull_meV_per_atom": 61, "magnetic_order": "none"}, "notes_on_the_results": {"notes": ["The plasma frequency is 4.09 eV along b, 3.19 at 7° from c and 2.37 at 7° from the normal to the bc plane, with a root mean square of 3.29. On their own k-mesh, these sums have 0.60 states per eV and atom at the Fermi level.", "The resistivity times λ is 13.4 × 10⁻¹⁶ Ω m² along b, 19.5 at 5° from c and 33.9 at 5° from the normal to the bc plane, with a harmonic mean of 19.3."]}, "run_times": {"this_property": ["r²SCAN single point with band energies, 8 runs (9 atoms, 240 k-points): from 17 s (bands at 296 k-points) to 36 s (bands at 1,050 k-points) on 16 vCPUs (Intel Xeon), summing to 3.5 min.", "BoltzTraP2, band interpolation and Boltzmann transport, 4 runs (9 atoms, 5 bands): from 3 s (105 irreducible k-points) to 19 s (2,100 irreducible k-points) on 4 vCPUs (Intel Xeon), summing to 30 s.", "Together these used 57 vCPU-minutes."]}}